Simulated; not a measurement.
{"formula": "Mo2Ga2C", "space_group": "P6_3/mmc", "property": "core-level shift in X-ray photoemission", "of": {"line": "C 1s", "reference": "graphite, in space group 194"}, "method": {"name": "r²SCAN without spin–orbit coupling, with a core electron lifted to the Fermi level on one atom in a supercell of 90 atoms, and the valence electrons relaxed (ΔSCF). Our own script subtracts the reference crystal's result", "program": "VASP 6.6.1", "known_error": "In our tests on 43 lines of metals it missed the measured shifts by 0.3 eV on average, and Pd's and Pt's in intermetallics were about 0.6 too high."}, "notes": ["A positive shift is a higher binding energy than the reference's. The initial-state part is from the level's depth in the ground state, and the screening part is positive where the hole is screened less well than in the reference. Satellites, vibrations and surfaces are left out.", "The level's depth is from the crystal's own cell, and the screening part from two runs of the supercell with the same settings, with the hole and without. There the hole's atom is a species of its own, and the others may have softer PAW files.", "The reference was calculated at its measured structure."], "values": {"binding_energy_from_the_fermi_level_eV": 283.62, "binding_energy_shift_eV": -0.78, "initial_state_part_eV": 0.4, "screening_part_eV": -1.17, "counted_from": "the Fermi level", "reference_counted_from": "the Fermi level"}, "structure": {"cell": {"a": 3.048, "c": 17.961}, "sites": [["Mo", "4f", "1/3", "2/3", 0.0652], ["Ga", "4f", "1/3", "2/3", 0.6817], ["C", "2a", 0, 0, 0]], "relaxed_in": "r²SCAN", "starting_structure": "a calculated one from the Materials Cloud three-dimensional crystals database, as copied in the data set Massive Atomic Diversity"}, "ground_state": {"method": "r²SCAN", "program": "our DFT code", "energy_above_hull_meV_per_atom": 22, "magnetic_order": "none"}, "run_times": {"this_property": ["VASP, r²SCAN ground state with its core levels, 2 runs: 23 s (4 atoms, 7,290 k-points) and 2.4 min (10 atoms, 768 k-points) on 16 vCPUs.", "VASP, r²SCAN ΔSCF core-level binding energy from a ground state and a core-hole run, 2 runs: 6.3 min (96 atoms, 48 k-points) and 35 min (90 atoms, 32 k-points) on 16 vCPUs (AMD EPYC).", "Together these used 12 vCPU-hours.", "Its runs, timed or not, include those on its reference."]}}